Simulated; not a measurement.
{"formula": "GeAsP", "space_group": "C2", "property": "spin–orbit splittings at the band edges", "method": {"name": "r²SCAN with spin–orbit coupling", "program": "dft", "known_error": "In our tests on 11 semiconductors with no atom heavier than tellurium, r²SCAN's split-off energies were typically 5% under the measured ones (in Carrier and Wei, arXiv:cond-mat/0403409), while its gaps are usually too narrow, and its spin splittings have had only one test against measurement (Sakano et al., arXiv:1205.3005)."}, "notes": ["The bands, and so the gap, were made self-consistent with spin–orbit coupling, with no atom moved.", "Coordinates of k are in the reciprocal axes of the conventional cell.", "The remaining notes are on the crystal's structure and ground state.", "The gap in r²SCAN+rVV10 is typically 20 to 30% too narrow, by our tests."], "structure": {"cell": {"a": 12.807, "b": 5.036, "c": 5.041, "beta": 110.36}, "sites": [["Ge", "4c", 0.2499, 0, 0.246], ["As", "4c", 0.1217, 0.6594, 0.2969], ["P", "4c", 0.1329, 0.3314, 0.9783]], "relaxed_in": "r²SCAN+rVV10", "starting_structure": "a calculated one from the Alexandria database"}, "values": {"r²SCAN_gap_without_the_coupling_eV": 1.71, "r²SCAN_gap_with_the_coupling_eV": 1.69, "valence_top_at": "near k = (0.42, 0, −0.46)", "conduction_bottom_at": "near k = (0.33, 0.25, −0.25)", "valence_spin_splitting_meV": 14, "conduction_spin_splitting_meV": 24}, "ground_state": {"method": "r²SCAN+rVV10", "program": "dft", "energy_above_hull_meV_per_atom": 60, "magnetic_order": "none"}, "notes_on_the_results": {"notes": ["Without the coupling, neither edge is a threefold level that lies clear of the other bands, so no split-off energy is given.", "Spins at the valence edge: the band's two branches lie 14 meV apart, with their spins along [2 0 −1]. The edge is a valley away from the k-points at which time reversal makes them meet, so it has no linear coefficient. Of such points the band comes nearest to the edge at the zone-boundary point k = (0, 0, 0.5), 55 meV lower, near which its branches part by 2αk, with α of 0.10 eV Å along [2 0 −3], 0.06 along [0 1 0], and next to nothing at right angles to both.", "Spins at the conduction edge: the band's two branches lie 24 meV apart. The edge is a valley away from the k-points at which time reversal makes them meet, so it has no linear coefficient. Of such points the band comes nearest to the edge at Γ, 320 meV higher, near which its branches part by 2αk, with α of 0.20 eV Å roughly across [3 0 2] and next to nothing along it."]}, "run_times": {"this_property": ["r²SCAN single point, 2 runs (6 atoms): 7 s (60 k-points) and 13 s (243 k-points) on 4 vCPUs (AMD EPYC).", "r²SCAN single point with band energies, 3 runs (6 atoms, 60 k-points): from 10 s (bands at 51 k-points) to 16 s (bands at 114 k-points) on 4 vCPUs (AMD EPYC), summing to 38 s.", "r²SCAN+SOC single point with band energies (6 atoms, 60 k-points, with a search for the band edges over many further k-points): 19 s on 16 vCPUs (AMD EPYC).", "Together these used 8.9 vCPU-minutes."]}}